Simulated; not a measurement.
{"formula": "Sc4TiRh5", "space_group": "P4/mmm", "property": "Bader charges", "method": {"name": "r²SCAN, with Bader's analysis of the density", "program": "our DFT code", "known_error": "In our tests on over 100 crystals, our DFT code's and VASP's mean charges of an element differed by 0.01 e in the median, and by about 0.3 e at most, in perchlorates, where our DFT code's match a calculation with all the electrons."}, "notes": ["Sites are numbered by element in the order of the structure's list, and are given only where an element's atoms differ by 0.05 e or more.", "A Bader charge is not an oxidation state: in a salt it's usually smaller, and in an alloy it also counts how the atoms share the space.", "Our own script averages the atoms' charges, and gives any maximum of the density on a bond between two like atoms of a non-metal or metalloid to those atoms.", "Electrons between the atoms, as in an electride, count as an atom's unless the density has a maximum there."], "structure": {"cell": {"a": 3.182, "c": 16.001}, "sites": [["Sc", "2g", 0, 0, 0.1973], ["Sc", "2g", 0, 0, 0.399], ["Ti", "1a", 0, 0, 0], ["Rh", "1d", 0.5, 0.5, 0.5], ["Rh", "2h", 0.5, 0.5, 0.0914], ["Rh", "2h", 0.5, 0.5, 0.2967]], "relaxed_in": "r²SCAN", "starting_structure": "a calculated one from the Alexandria database"}, "values": {"mean_charges_e": {"Sc": 1.57, "Ti": 1.49, "Rh": -1.55}, "charges_of_unlike_sites_e": {"Rh1": -1.58, "Rh2": -1.5, "Rh3": -1.59}, "mean_basin_volumes_Å3": {"Sc": 10.1, "Ti": 9.7, "Rh": 22.4}}, "ground_state": {"method": "r²SCAN", "program": "our DFT code", "energy_above_hull_meV_per_atom": 13, "magnetic_order": "none"}, "run_times": {"this_property": ["Our DFT code, r²SCAN single point with Bader charges (10 atoms, 512 k-points): 23 s on 4 vCPUs (AMD EPYC)."]}}